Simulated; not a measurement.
{"formula": "Sc6As2P3Se", "space_group": "C2/m", "property": "optical response and colour of a metal", "method": {"name": "r²SCAN", "program": "dft", "known_error": "In our tests on 21 metals, its reflectance near 633 nm missed the measured one by 4 percentage points in the median, but by 19 to 28 in copper, TiN and AuAl₂, and in an earlier test by 38 in VN."}, "notes": ["The spectrum is that of independent particles, without local fields or spin–orbit coupling. The free electrons' damping isn't calculated, but taken as 0.1 eV. The transitions between bands are smeared by 0.1 eV, and their lifetimes, which would smooth peaks and dips, are left out.", "A reflectance is a flat surface's at normal incidence, and the colour is that of its mirror reflection in daylight. They and ε are means over polarisations. The film is free-standing and has that mean ε, and the sunlight is AM1.5G. The sphere is far smaller than the wavelength, and a value for a range is a mean over photon energy.", "The lowest plasmon is taken as the first energy at which ε₁ rises through zero with an ε₂ under 2, or under 5 if that zero is sharp. The strongest peak of energy loss can lie far higher. Over 8 eV ε₁ often grazes zero, so the plasmon can be many eV wide, and another zero could have counted. Its energy hasn't been tested against measurement."], "values": {"unscreened_plasma_energy_of_free_electrons_eV": 3.41, "least_unscreened_plasma_energy_over_polarisations_eV": 3.31, "polarisation_of_plasmon_and_onset": "none, as they are those of the mean ε", "lowest_plasmon_eV": 17.82, "interband_onset_eV": null, "reflectance_percent": {"450 nm": 38, "550 nm": 39, "633 nm": 39, "650 nm": 38}, "permittivity_at_633_nm": {"ε1": 10, "ε2": 11}, "interband_ε2": {"0.5 eV": 1.0, "0.75 eV": 1.4, "1 eV": 3.6, "1.25 eV": 7.7, "1.5 eV": 9.5, "2 eV": 11, "3 eV": 11, "5 eV": 8.9}, "colour_CIELAB": {"L*": 69, "a*": -1, "b*": 1, "C*": 1}, "sunlight_absorbed_by_an_opaque_piece_percent": 61, "daylight_through_a_10_nm_film_percent": 35, "width_of_hyperbolic_range_eV": 0.0, "absorption_of_a_small_sphere_in_water_um2_per_um3": {"400 to 700 nm": 12, "700 to 1350 nm": 4.9}, "mean_interband_ε2_from_800_to_2500_nm": 4.7}, "structure": {"cell": {"a": 16.627, "b": 3.809, "c": 7.638, "beta": 103.42}, "sites": [["Sc", "4i", 0.1654, 0, 0.0873], ["Sc", "4i", 0.171, 0, 0.5805], ["Sc", "4i", 0.4983, 0, 0.7626], ["As", "4i", 0.3339, 0, 0.1681], ["P", "2a", 0, 0, 0], ["P", "4i", 0.3345, 0, 0.6664], ["Se", "2c", 0, 0, 0.5]], "relaxed_in": "r²SCAN", "starting_structure": "a calculated one from the Alexandria database"}, "ground_state": {"method": "r²SCAN", "program": "dft", "energy_above_hull_meV_per_atom": 3, "magnetic_order": "none"}, "notes_on_the_results": {"notes": ["The free electrons' plasma energy is 3.41 eV (3.5 along b, 3.4 at 36° from c and 3.3 at 23° from a). The mean ε₁ first rises through zero at 0.81 eV, but with an ε₂ of 4.2 that is too damped to count as a plasmon. With such a loss a zero counts only if its width is under a fifth of its energy, and this one's width is 0.18 eV, which depends on the assumed damping. The lowest zero that is sharp, or has little loss, is the plasmon at 17.82 eV.", "Up to 8 eV, the mean ε₂ of the transitions between bands has a local peak of 12 at 3.3 eV. It is already over 1 at 0.3 eV, the lowest energy that is looked at, so no onset is given. A clear window, in which it stays under 1 just above the plasmon, is looked for only where the plasmon lies under 5 eV.", "Between 0.5 and 5 eV, a small sphere of it in water absorbs with its most prominent peak at 0.75 eV, where its cross-section for each volume is 19 μm² per μm³ and ε is −2.5 + 3.6i for the polarisation that absorbs most. By 5 eV that cross-section has risen further, to 52. The sphere's plasmon needs ε₁ near −3.5 and a small ε₂.", "From 6.40 eV to 7.06 eV, ε₁ is negative for one polarisation and positive for another, and that is the widest of several such stretches. But to count as hyperbolic it has to be larger in size than ε₂ in both, and no such range is 0.05 eV wide. Within that stretch it comes nearest at 6.60 eV, where ε is −0.35 + 6.0i nearly perpendicular to the bc plane and 0.21 + 5.9i at 3° from c."]}, "run_times": {"this_property": ["r²SCAN single point with independent-particle optics (12 atoms, 288 k-points, 144-point k-mesh for the optics, 163 bands, k·p interpolation between the k-points): 60 s on 16 vCPUs (AMD EPYC)."]}}